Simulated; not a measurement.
{"formula": "LiY2IrO6", "space_group": "P2_1/c", "property": "altermagnetism and spin splitting", "method": {"name": "r²SCAN", "program": "dft", "known_error": "Its classing of a given order agreed with a second analysis for all 137 antiferromagnets in our tests, so it is as sure as the calculated order and structure."}, "notes": ["These values belong to the calculated collinear order, which may well not be the real one, and another order would have others.", "The values leave out spin–orbit coupling.", "The remaining notes are on the crystal's structure and ground state.", "The magnetic orders were compared without spin–orbit coupling, which is strong on Ir, and can change which is lowest.", "r²SCAN can choose the wrong magnetic order, or give one to a crystal that really has none."], "caution": "The crystal's structure or ground state is in some doubt; see the notes after the results.", "structure": {"cell": {"a": 5.26, "b": 5.653, "c": 9.079, "beta": 123.18}, "sites": [["Li", "2a", 0, 0, 0], ["Y", "4e", 0.2228, 0.0801, 0.7438], ["Ir", "2d", 0.5, 0, 0.5], ["O", "4e", 0.1334, 0.1847, 0.4428], ["O", "4e", 0.2718, 0.7097, 0.439], ["O", "4e", 0.369, 0.0428, 0.2507]], "relaxed_in": "r²SCAN", "starting_structure": "a guess, made by putting other elements into another crystal's structure, and relaxing or resizing it with learned potentials"}, "values": {"is_altermagnet": false, "largest_spin_moment_within_a_sphere_μB": 0.8, "best_other_order_less_best_altermagnet_meV_per_magnetic_atom": -18}, "ground_state": {"method": "r²SCAN", "program": "dft", "energy_above_hull_meV_per_atom": 6, "magnetic_order": "antiferromagnetic"}, "notes_on_the_results": {"notes": ["In the calculated order, spins are parallel out to 5.26 Å, and opposed in half of the Ir–Ir pairs at 5.35 Å and in half at 5.49 Å. The real crystal's pattern can be another.", "It isn't an altermagnet, since a translation takes one spin's atoms to the other's, which makes the two spins' bands the same at every k-point. Of the orders that were searched, the best altermagnet lies 18 meV per Ir higher. That compares the best order of each sort on the structure and k-points of the search's rougher runs, and so leaves out what each gains by relaxing.", "The remaining notes are on the crystal's structure and ground state.", "The ground state's band edges weren't searched for again with spin–orbit coupling, so its gap with that may be too wide.", "Without a U, the gap in r²SCAN of a compound with moments on an open d shell can be several times too narrow.", "By the formula's charges, its Ir has four 5d electrons, and in an octahedron spin–orbit coupling usually leaves such an ion with no moment (J = 0). So the real crystal may well have no moments on Ir, and no order of them. In our tests K₂OsBr₆ and Ba₂YIrO₆ kept their moments even with the coupling, though both are really non-magnetic (Warzanowski et al., doi:10.1103/PhysRevB.108.125120, 2023; and Hammerath et al., arXiv:1707.06027, 2017)."]}}